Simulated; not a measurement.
{"formula": "V2CoGa", "space_group": "Immm", "property": "magnetic ground state among collinear orders", "method": {"name": "r²SCAN", "program": "dft", "known_error": "On metals of V to Ni other than oxides and halides in our tests, it told rightly whether a magnet has a net moment or is an antiferromagnet in 82 of 96, made strong magnets' net moments 14% too large on average, and gave moments to 13 of 22 that have no magnetic order. Its competing phases and elements may have used any of our builds. Put on one zero, their energies agreed within 0.13 meV per atom in nine of ten, but about one magnetic run in fifty ended in another state."}, "notes": ["The moments are spins alone, and a site's is that within a sphere whose radius is about 0.4 of its atom's shortest bond.", "r²SCAN puts the magnetic metals Cr, Fe and Co too low in energy beside many of their compounds, so one that has been made can seem unstable, most of all where that element is among its competing phases.", "Plain r²SCAN's moments in the antiferromagnetic metals that we tested were about right where the measured ones are large, but 1 to 2 μB too high where those are about 2 μB or less. Plain r²SCAN also gives moments, small or large, to many metals that have no magnetic order."], "caution": "Some of these results are doubtful; see the notes after them.", "structure": {"cell": {"a": 3.385, "b": 3.875, "c": 7.786}, "sites": [["V", "4i", 0, 0, 0.2402], ["Co", "2b", 0, 0.5, 0.5], ["Ga", "2d", 0.5, 0, 0.5]], "relaxed_in": "r²SCAN", "starting_structure": "a calculated one from the Alexandria database"}, "values": {"magnetic_order": "antiferromagnetic", "kind_of_order_is_decided_in_this_method": true, "net_moment_μB_per_formula_unit": 0.0, "site_moments_μB": {"V": [0.54, -0.54], "Co": [1.54, -1.54]}, "list_of_orders": [{"order": "the ground state's order (spins opposed in half of the Co–V pairs at 2.52 Å and half of the V–V pairs at 2.58 Å)", "energy_meV_per_magnetic_atom": -17.2}, {"order": "spins opposed in none of the Co–V pairs at 2.52 Å and half of the V–V pairs at 2.58 Å (0.3 μB on V)", "energy_meV_per_magnetic_atom": -0.2}, {"order": "parallel spins (0.3 μB on V)", "energy_meV_per_magnetic_atom": 0}, {"order": "spins opposed in all of the Co–V pairs at 2.52 Å and all of the V–V pairs at 2.58 Å (0.9 μB on V)", "energy_meV_per_magnetic_atom": 6.0}]}, "ground_state": {"method": "r²SCAN", "program": "dft", "energy_above_hull_meV_per_atom": 67}, "notes_on_the_results": {"notes": ["By their coarse meshes of k-points, the list's energies can be several meV off.", "Spins are opposed in half of the Co–V pairs at 2.52 Å and in half of the V–V pairs at 2.58 Å.", "This is the lowest state found from 24 collinear starts. The list's distances and energies, per V or Co atom, are from rougher runs with fewer k-points, on one structure close to the final one. With the two compared states relaxed and with the full k-points, this state lies 7.3 meV per V or Co atom below the state whose large V and Co spins are parallel. The list leaves out further states, from +15.2 up.", "By our own fit to the orders' energies, the couplings compete. So a non-collinear order, which this search leaves out, may be lower.", "In its magnetic order, a distortion strains the crystal by up to 0.4%, which is averaged out in the structure that is given."]}}